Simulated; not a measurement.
{"formula": "Pr2SnS5", "space_group": "Pbam", "property": "orbital make-up of the electronic states", "method": {"name": "r²SCAN, with Löwdin's projections of the states", "program": "our DFT code", "known_error": "In our tests on 61 crystals, our DFT code and VASP agreed within 0.05 eV on a centre and 1 point on a share nine times in ten, but another choice of orbitals often changes a share by 10 to 60% of itself, and typically moves a centre by 0.1 eV, or by 0.3 for an early metal's d and 0.7 for a metal's p."}, "notes": ["Our DFT code projects the states on free atoms' orbitals, made orthogonal by Löwdin's method, and our own script averages over energy, so counts and shares are approximate.", "A shell's centre is the mean energy of the middle 80% of its filled states, over all its element's atoms, and its marks are the means around their 10% and 90% points. Its count includes its share of the bonds, so a formally empty shell has one too.", "Energies are from the valence-band top, and states are counted down to −17 eV. A shell may have gaps between its marks, so its centre is a mean and needn't be a level. Weight in a distant band can pull a mark far out, and the centre too.", "The shares of the highest filled and the lowest empty state are means over any states that are degenerate with them. Those within 0.3 eV can differ, since a flatter band nearby can outweigh that state.", "The rest of the states lies in shells that aren't named, such as most elements' outer s, or in no orbital, as between the atoms. Most metals' empty p shells aren't projected on, so their neighbours' counts and shares take in part of that weight.", "The d shell of Pr is wide enough to take in part of the neighbours' states, so its weight in the filled states can be too high.", "These states are calculated without spin–orbit coupling, which would split Sn 5p.", "The remaining notes are on the crystal's structure and ground state.", "Pr is calculated as trivalent, with its 4f electrons held in the core, so their moment and levels are left out. Its PAW file is pslibrary's, regenerated with an added f projector that was set by agreement with VASP.", "The ground state's values with spin–orbit coupling are our DFT code's without it, plus the changes that VASP finds in r²SCAN, since our DFT code can't add it with our PAW files that hold 4f electrons in the core."], "caution": "The crystal's structure or ground state is in some doubt; see the notes after the results.", "structure": {"cell": {"a": 7.935, "b": 11.381, "c": 3.97}, "sites": [["Pr", "4g", 0.0603, 0.3293, 0], ["Sn", "2b", 0, 0, 0.5], ["S", "2d", 0, 0.5, 0.5], ["S", "4g", 0.1811, 0.0776, 0], ["S", "4h", 0.1532, 0.8017, 0.5]], "relaxed_in": "r²SCAN", "starting_structure": "a measured one from the Crystallography Open Database"}, "values": {"filled_shells": {"Pr 5d": {"electrons_per_atom": 1.8, "centre_eV": null, "lower_mark_eV": null, "upper_mark_eV": -1.7}, "Sn 5s": {"electrons_per_atom": 1.2, "centre_eV": -8.21, "lower_mark_eV": -13.8, "upper_mark_eV": -5.2}, "Sn 5p": {"electrons_per_atom": 1.9, "centre_eV": null, "lower_mark_eV": null, "upper_mark_eV": -2.4}, "S 3p": {"electrons_per_atom": 4.7, "centre_eV": -2.68, "lower_mark_eV": -4.8, "upper_mark_eV": -1.0}}, "shares_within_0.3_eV_of_the_valence_band_top_percent": {"S 3p": 91, "Pr 5d": 4, "Sn 5p": 1, "the rest": 4}, "shares_within_0.3_eV_of_the_conduction_band_bottom_percent": {"S 3p": 38, "Sn 5s": 33, "Pr 5d": 19, "Sn 5p": 1, "the rest": 9}, "shares_of_the_highest_filled_state_percent": {"S 3p": 95, "Pr 5d": 2, "Sn 5p": 1, "the rest": 3}, "shares_of_the_lowest_empty_state_percent": {"Sn 5s": 38, "S 3p": 31, "Pr 5d": 19, "the rest": 12}}, "ground_state": {"method": "r²SCAN", "program": "our DFT code", "energy_above_hull_meV_per_atom": 0, "magnetic_order_without_4f_moments": "none"}, "notes_on_the_results": {"notes": ["Part of Pr 5d lies far down, among the s bands, which pull its lower mark down to −11.7 eV, and can pull its centre too, which comes out at −3.83 eV, so neither is given as a value.", "Part of Sn 5p lies far down, among the s bands, which pull its lower mark down to −13.0 eV, and can pull its centre too, which comes out at −6.25 eV, so neither is given as a value.", "The remaining notes are on the crystal's structure and ground state.", "The ground state's band edges weren't searched for again with spin–orbit coupling, so its gap with that may be too wide.", "In r²SCAN, a gap as narrow as this crystal's is often half the real one, or less."]}, "run_times": {"this_property": ["Our DFT code, r²SCAN single point with density of states (16 atoms, 96 k-points, 490-point k-mesh for the density of states): 25 s on 16 vCPUs (AMD EPYC)."]}}